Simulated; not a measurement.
{"formula": "TiPt6Cu5", "space_group": "Cmmm", "property": "electric field gradients and quadrupole couplings", "method": {"name": "r²SCAN", "program": "dft", "known_error": "These runs use's own PAW data, which differ from the ground state's."}, "notes": ["The gradients are for atoms at rest. Vzz is the tensor's principal value of largest size. A coupling is the size of eQVzz/h, for the isotope's tabulated quadrupole moment Q (Stone, IAEA, INDC(NDS)-0833, 2021). A site's number counts its element's sites in the structure's order.", "Spin–orbit coupling is left out, which can move the gradients at and beside Pt. In our tests it moved some heavy elements' by next to nothing, and Bi's in Bi₂Se₃ by over half."], "caution": "Some of these results are doubtful; see the notes after them.", "values": {"sites": {"Ti": {"Vzz_1e21_V_per_m2": -2.18, "asymmetry": 0.61, "isotope": "49Ti", "quadrupole_coupling_size_MHz": 13.0, "highest_NQR_line_MHz": 2.68}, "Pt1": {"Vzz_1e21_V_per_m2": 15.5, "asymmetry": 0.58, "Vzz_axis": "along c"}, "Pt2": {"Vzz_1e21_V_per_m2": 12.6, "asymmetry": 0.24, "Vzz_axis": "at 67° to its shortest bond (to Cu)"}, "Cu1": {"Vzz_1e21_V_per_m2": 1.29, "asymmetry": 0.26, "isotope": "63Cu", "quadrupole_coupling_size_MHz": 6.88, "highest_NQR_line_MHz": 3.48}, "Cu2": {"Vzz_1e21_V_per_m2": -1.76, "asymmetry": 0.2, "isotope": "63Cu", "quadrupole_coupling_size_MHz": 9.35, "highest_NQR_line_MHz": 4.71}, "Cu3": {"Vzz_1e21_V_per_m2": -1.22, "asymmetry": 0.8, "isotope": "63Cu", "quadrupole_coupling_size_MHz": 6.51, "highest_NQR_line_MHz": 3.58}}}, "structure": {"cell": {"a": 3.904, "b": 11.707, "c": 7.206}, "sites": [["Ti", "2a", 0, 0, 0], ["Pt", "4l", 0, 0.5, 0.2439], ["Pt", "8n", 0, 0.1668, 0.2521], ["Cu", "2d", 0, 0, 0.5], ["Cu", "4i", 0, 0.3291, 0], ["Cu", "4j", 0, 0.3374, 0.5]], "relaxed_in": "r²SCAN", "starting_structure": "a calculated one from the Alexandria database"}, "ground_state": {"method": "r²SCAN", "program": "dft", "energy_above_hull_meV_per_atom": 0, "magnetic_order": "none"}, "notes_on_the_results": {"notes": ["By Löwdin's projections in the DFT code, Pt1's d orbitals hold 9.07 electrons, and dxy + dx²−y² − (dxz + dyz)/2 − dz² is −0.06, with z along the axis of Vzz; Pt2's d orbitals hold 9.12 electrons, and dxy + dx²−y² − (dxz + dyz)/2 − dz² is −0.04, with z along the axis of Vzz. These counts move charge from anions to cations, so they compare only between sites with like neighbours, and to about 0.03 electron. A positive imbalance makes Vzz more positive, but uneven p orbitals, which aren't counted, often outweigh it.", "The gradient at Pt1 and Pt2 is what is left of large parts that cancel.", "At Ti, Cu1, Cu2 and Cu3, a coarser mesh of k-points may change the gradient by up to a quarter, or by 0.04 × 10²¹ V/m² where it is small.", "We haven't compared a gradient at Pt1 and Pt2 with measurement, so the known error doesn't cover it."]}, "run_times": {"this_property": ["r²SCAN single point with electric field gradients (12 atoms, 1,152 k-points): 3.7 min on 4 vCPUs (Intel Xeon).", "r²SCAN single point with electric field gradients on a coarser k-mesh as a check (12 atoms, 540 k-points): 51 s on 4 vCPUs (Intel Xeon).", "r²SCAN single point (12 atoms, 540 k-points): 63 s on 4 vCPUs (AMD EPYC).", "Together these used 22 vCPU-minutes."]}}